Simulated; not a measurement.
{"formula": "PbCd2O4", "space_group": "Pbam", "property": "band gap", "method": {"name": "HSE06, without phonons or spin–orbit coupling, but for the values that name the coupling", "program": "dft", "known_error": "In our tests on 31 oxides and halides of Zn, Cd, Ga, In, Ge, Sn or Sb, HSE06's gap was nearly always narrower than the measured one, by 0.55 eV on average."}, "notes": ["The change that spin–orbit coupling makes to the gap is from HSE06 made self-consistent with it.", "Coordinates of k are in the reciprocal axes of the conventional cell."], "values": {"band_gap_eV": 1.16, "gap_type": "indirect", "valence_top_at": "zone-boundary point k = (0, 0, 0.5)", "conduction_bottom_at": "Γ", "least_direct_gap_eV": 1.27, "least_direct_gap_at": "Γ", "band_gap_with_spin_orbit_eV": 1.17, "least_direct_gap_with_spin_orbit_eV": 1.28}, "measured": ["Measured on Cd2PbO4 (amorphous): optical gap 1.8 eV."], "structure": {"cell": {"a": 5.69, "b": 9.955, "c": 3.314}, "sites": [["Pb", "2a", 0, 0, 0], ["Cd", "4h", 0.0641, 0.3228, 0.5], ["O", "4g", 0.1395, 0.7988, 0], ["O", "4h", 0.2477, 0.038, 0.5]], "relaxed_in": "r²SCAN", "starting_structure": "a calculated one from the Materials Project"}, "ground_state": {"method": "r²SCAN", "program": "dft", "energy_above_hull_meV_per_atom": 0, "band_gap_eV": 0.29, "band_gap_with_spin_orbit_eV": 0.3, "magnetic_order": "none"}, "notes_on_the_results": {"notes": ["The coupling changes the ground state's gap by at most a third, and on average narrows its direct gaps by under a third of the least one, so the bands are taken not to be inverted by it."]}, "run_times": {"this_property": ["HSE06 single point with band energies (14 atoms, 72 k-points, bands at 5 k-points): 31 s on 16 vCPUs (AMD EPYC).", "HSE06 single point with band energies (14 atoms, 48 k-points, bands at 1 k-point): 10 s on 16 vCPUs (AMD EPYC).", "HSE06+SOC single point (14 atoms, 48 k-points): 3.0 min on 16 vCPUs (Intel Xeon).", "Together these used 58 vCPU-minutes."]}}